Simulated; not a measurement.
{"formula": "NiPt2O2(AsO4)", "space_group": "C2/c", "property": "altermagnetism and spin splitting", "method": {"name": "r²SCAN+U (U = 2.4 eV on Ni)", "program": "dft", "known_error": "Its classing of a given order agreed with a second analysis for all 137 antiferromagnets in our tests, so it is as sure as the calculated order and structure."}, "notes": ["The values leave out spin–orbit coupling.", "The remaining notes are on the crystal's structure and ground state.", "r²SCAN+U can choose the wrong magnetic order, or give one to a crystal that really has none."], "caution": "The crystal's structure or ground state is in some doubt; see the notes after the results.", "values": {"is_altermagnet": false, "largest_spin_moment_within_a_sphere_μB": 1.64}, "structure": {"cell": {"a": 12.531, "b": 7.047, "c": 5.393, "beta": 106.29}, "sites": [["Ni", "4e", 0, 0.1059, 0.25], ["Pt", "8f", 0.2468, 0.3236, 0.2186], ["As", "4e", 0, 0.688, 0.25], ["O", "8f", 0.0845, 0.129, 0.6514], ["O", "8f", 0.0865, 0.2867, 0.1082], ["O", "8f", 0.2227, 0.4185, 0.5769]], "relaxed_in": "r²SCAN+U (U = 2.4 eV on Ni)", "starting_structure": "a calculated one from the Alexandria database"}, "ground_state": {"method": "r²SCAN+U", "program": "dft", "energy_above_hull_meV_per_atom": 143, "magnetic_order": "antiferromagnetic"}, "notes_on_the_results": {"notes": ["In the calculated order, spins are opposed in all of the Ni–Ni pairs at 3.08 Å. The real crystal's pattern can be another.", "It isn't an altermagnet, since an inversion takes one spin's atoms to the other's, which makes the two spins' bands the same at every k-point. None of the orders that were searched is one.", "The remaining notes are on the crystal's structure and ground state.", "The crystal comes out as a metal with its U, which suits insulators: a U favours moments, and an order of charges or orbitals that would open a gap can be missed."]}}